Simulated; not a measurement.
{"series": "Quadrupole couplings: single H atoms in oxygen vacancies in amorphous In–Ga oxide (In:Ga = 1:5)", "what_changes": "the site", "about": "These values are gathered from the members' own records, and the series may have further members that aren't given here. A pair of members is compared in the methods that have both. The methods disagree on it if two put it in opposite orders, each by more than any stated margin, and it's otherwise too close to tell if one is within that margin. Signs are counted likewise. A percentage is null where the mean size is within the margin. Agreement between methods doesn't show that they're right.", "quantities": [{"quantity": "the size of ⁷¹Ga's C_Q at the nearest metal to an H on metal at charge +1, in MHz", "methods_and_checks": ["Plane-wave PAW DFT in VASP 6.6.1, with the potentials In_d, Ga_d_GW, Zn, O and H, at 450 eV, in a periodic amorphous cell of about 72 metal atoms, made self-consistent at the one k-point (¼, ¼, ¼). Each run begins with a rough one in PBEsol, which in a charged cell gives a BRMIX warning, as it starts from neutral atoms. Every run is a single point at a structure that r²SCAN relaxed in our DFT code, in a cell that a learned potential had quenched. A defect's structure is a minimum from a search about one site. It needn't be the lowest there, nor its charge the stable one. The cell has one defect for about 100 O, and a uniform background cancels any charge. Its O are matched to the perfect film's by the least movement, which also names any vacant site, and a distance from the defect is from the nearest of that site and its H. r²SCAN and LAK are meta-GGAs, and HSE06 is a screened hybrid. A quadrupole coupling, as NMR sees it, is C_Q = eQV_zz/h, where V_zz is the largest principal value in size of the electric field gradient at the nucleus, with the atoms at rest and no spin. η is that tensor's asymmetry, from 0 to 1, and near 1 the sign of C_Q means little. Q is 2.85783 for ²H, −25.58 for ¹⁷O, 772 for ¹¹⁵In, 107 for ⁷¹Ga and 122 for ⁶⁷Zn, in mb (Pyykkö, Mol. Phys. 116, 1328, 2018), the last good to 8%. The cores are frozen, so their polarisation is left out. The atoms described are any H, any hydroxyl's O, the nearest metal to any H on metal and, where electrons are trapped, the nearby metal or pair of metals whose spheres gain most s electrons in r²SCAN. Beside an H, those must also match the metals that hold the electrons in our DFT code. If that leaves no O or no metal, the most changed one is added, which is that within 4 Å whose 1s level the defect moves most, up or down. In, Ga and Zn count as bonded to O within 2.65, 2.35 and 2.5 Å, and to H within 2.45, 2.2 and 2.25, and H to O within 1.3. Against PySCF's r²SCAN with all electrons in 11 small molecules, the gradients at In, Ga and Zn were on average 10 to 12% too small with the usual potentials, and 2 to 4% with semicore ones, which free the next s and p shells. With either they were about 4% too small at O, and 3% too large at H. In four cells of amorphous InGaZnO₄, semicore potentials raised In's by 10%, Ga's by 9% and Zn's by 4%. No value here is corrected for that. In five defects' cells with the usual potentials, a cutoff of 600 eV or four k-points moved an element's in r²SCAN by under 1% on average. No larger cell was tried, and no second code has repeated a film. Against seven measured couplings of Zn, Ga and O in crystalline oxides and hydroxides, r²SCAN's median miss was 20%, which misses our bar of 15%, LAK's 20% and HSE06's 18%. r²SCAN's were 20 to 26% too small at three Ga, 43% at the one Zn, and up to 17% too large at three O. With semicore potentials, which we tried afterwards, its median miss was 18%. We found none at In or H, or in a film."], "members": [{"member": "cell 1, site 114, Ga 36 (3 O and 1 H)", "r²SCAN": 22.8, "LAK": 22.8, "HSE06": 23.6}, {"member": "cell 1, site 151, Ga 58 (4 O and 1 H)", "r²SCAN": 16.6, "LAK": 16.6, "HSE06": 17.3}, {"member": "cell 1, site 81, Ga 23 (4 O and 1 H)", "r²SCAN": 9.6, "LAK": 9.5, "HSE06": 10.1}, {"member": "cell 2, site 125, Ga 35 (3 O and 1 H)", "r²SCAN": 18.2, "LAK": 18.2, "HSE06": 19.1}, {"member": "cell 2, site 177, Ga 65 (4 O and 1 H)", "r²SCAN": 16.9, "LAK": 17.0, "HSE06": 17.5}, {"member": "cell 2, site 98, Ga 62 (3 O and 1 H)", "note": "Its form leaves a lasting rearrangement of the film.", "r²SCAN": 36.4, "LAK": 36.3, "HSE06": 37.3}, {"member": "cell 3, site 161, Ga 18 (3 O and 1 H)", "note": "Its form leaves a lasting rearrangement of the film.", "r²SCAN": 24.7, "LAK": 24.5, "HSE06": 25.3}, {"member": "cell 3, site 167, Ga 42 (3 O and 1 H)", "note": "Its form relaxes to another structure in HSE06.", "r²SCAN": 16.3, "LAK": 16.2, "HSE06": 16.9}, {"member": "cell 3, site 95, Ga 30 (4 O and 1 H)", "r²SCAN": 16.8, "LAK": 16.9, "HSE06": 17.2}, {"member": "cell 4, site 106, Ga 34 (3 O and 1 H)", "r²SCAN": 29.6, "LAK": 29.5, "HSE06": 30.5}, {"member": "cell 4, site 140, Ga 66 (4 O and 1 H)", "note": "Its form leaves a lasting rearrangement of the film. Its form relaxes to another structure in HSE06.", "r²SCAN": 19.9, "LAK": 19.9, "HSE06": 20.5}, {"member": "cell 4, site 73, Ga 30 (3 O and 1 H)", "r²SCAN": 15.1, "LAK": 14.9, "HSE06": 15.5}, {"member": "cell 5, site 119, Ga 69 (3 O and 1 H)", "r²SCAN": 13.1, "LAK": 13.1, "HSE06": 13.6}, {"member": "cell 5, site 128, Ga 26 (3 O and 1 H)", "r²SCAN": 17.3, "LAK": 17.1, "HSE06": 17.8}, {"member": "cell 5, site 147, Ga 62 (4 O and 1 H)", "note": "Its form lies over another that a wider search found at its site.", "r²SCAN": 7.3, "LAK": 7.3, "HSE06": 7.3}, {"member": "cell 6, site 101, Ga 34 (3 O and 1 H)", "r²SCAN": 20.4, "LAK": 20.5, "HSE06": 21.8}, {"member": "cell 6, site 127, Ga 63 (3 O and 1 H)", "note": "Its form leaves a lasting rearrangement of the film.", "r²SCAN": 10.6, "LAK": 10.6, "HSE06": 10.9}, {"note": "Its form leaves a lasting rearrangement of the film."}, {"member": "cell 7, site 80, Ga 17 (3 O and 1 H)", "note": "Its form leaves a lasting rearrangement of the film.", "r²SCAN": 12.1, "LAK": 12.2, "HSE06": 12.9}, {"member": "cell 7, site 85, Ga 65 (4 O and 1 H)", "r²SCAN": 19.0, "LAK": 19.0, "HSE06": 19.4}, {"member": "cell 7, site 94, Ga 37 (4 O and 1 H)", "r²SCAN": 31.1, "LAK": 31.4, "HSE06": 32.1}, {"member": "cell 8, site 131, Ga 55 (3 O and 1 H)", "note": "Its form leaves a lasting rearrangement of the film.", "r²SCAN": 15.8, "LAK": 15.6, "HSE06": 16.0}, {"member": "cell 8, site 93, Ga 21 (3 O and 1 H)", "r²SCAN": 11.4, "LAK": 11.5, "HSE06": 12.0}, {"member": "cell 8, site 99, Ga 41 (3 O and 1 H)", "note": "Its form leaves a lasting rearrangement of the film.", "r²SCAN": 28.1, "LAK": 28.0, "HSE06": 28.8}]}, {"quantity": "the size of ⁷¹Ga's C_Q at a metal with a share of the trapped electrons at charge −1 (with two electrons trapped on metals), in MHz", "methods_and_checks": ["Plane-wave PAW DFT in VASP 6.6.1, with the potentials In_d, Ga_d_GW, Zn, O and H, at 450 eV, in a periodic amorphous cell of about 72 metal atoms, made self-consistent at the one k-point (¼, ¼, ¼). Each run begins with a rough one in PBEsol, which in a charged cell gives a BRMIX warning, as it starts from neutral atoms. Every run is a single point at a structure that r²SCAN relaxed in our DFT code, in a cell that a learned potential had quenched. A defect's structure is a minimum from a search about one site. It needn't be the lowest there, nor its charge the stable one. The cell has one defect for about 100 O, and a uniform background cancels any charge. Its O are matched to the perfect film's by the least movement, which also names any vacant site, and a distance from the defect is from the nearest of that site and its H. r²SCAN and LAK are meta-GGAs, and HSE06 is a screened hybrid. A quadrupole coupling, as NMR sees it, is C_Q = eQV_zz/h, where V_zz is the largest principal value in size of the electric field gradient at the nucleus, with the atoms at rest and no spin. η is that tensor's asymmetry, from 0 to 1, and near 1 the sign of C_Q means little. Q is 2.85783 for ²H, −25.58 for ¹⁷O, 772 for ¹¹⁵In, 107 for ⁷¹Ga and 122 for ⁶⁷Zn, in mb (Pyykkö, Mol. Phys. 116, 1328, 2018), the last good to 8%. The cores are frozen, so their polarisation is left out. The atoms described are any H, any hydroxyl's O, the nearest metal to any H on metal and, where electrons are trapped, the nearby metal or pair of metals whose spheres gain most s electrons in r²SCAN. Beside an H, those must also match the metals that hold the electrons in our DFT code. If that leaves no O or no metal, the most changed one is added, which is that within 4 Å whose 1s level the defect moves most, up or down. In, Ga and Zn count as bonded to O within 2.65, 2.35 and 2.5 Å, and to H within 2.45, 2.2 and 2.25, and H to O within 1.3. Against PySCF's r²SCAN with all electrons in 11 small molecules, the gradients at In, Ga and Zn were on average 10 to 12% too small with the usual potentials, and 2 to 4% with semicore ones, which free the next s and p shells. With either they were about 4% too small at O, and 3% too large at H. In four cells of amorphous InGaZnO₄, semicore potentials raised In's by 10%, Ga's by 9% and Zn's by 4%. No value here is corrected for that. In five defects' cells with the usual potentials, a cutoff of 600 eV or four k-points moved an element's in r²SCAN by under 1% on average. No larger cell was tried, and no second code has repeated a film. Against seven measured couplings of Zn, Ga and O in crystalline oxides and hydroxides, r²SCAN's median miss was 20%, which misses our bar of 15%, LAK's 20% and HSE06's 18%. r²SCAN's were 20 to 26% too small at three Ga, 43% at the one Zn, and up to 17% too large at three O. With semicore potentials, which we tried afterwards, its median miss was 18%. We found none at In or H, or in a film."], "members": [{"member": "cell 1, site 114, Ga 36 (3 O)", "note": "Its form lies over another that a wider search found at its site. Its form is of a sort that in HSE06 is almost never as stable as charge +1, except in Ga-rich films with no In.", "r²SCAN": 25.0, "LAK": 26.4, "HSE06": 26.4}, {"member": "cell 1, site 114, Ga 40 (3 O)", "note": "Its form lies over another that a wider search found at its site. Its form is of a sort that in HSE06 is almost never as stable as charge +1, except in Ga-rich films with no In.", "r²SCAN": 21.2, "LAK": 21.6, "HSE06": 21.6}, {"member": "cell 1, site 151, from a later search, Ga 55 (3 O)", "note": "Its form is of a sort that in HSE06 is almost never as stable as charge +1, except in Ga-rich films with no In.", "r²SCAN": 23.7, "LAK": 24.8, "HSE06": 24.8}, {"member": "cell 1, site 151, from a later search, Ga 58 (4 O)", "note": "Its form is of a sort that in HSE06 is almost never as stable as charge +1, except in Ga-rich films with no In.", "r²SCAN": 12.6, "LAK": 13.7, "HSE06": 13.2}, {"member": "cell 1, site 81, Ga 45 (3 O)", "note": "Its form is of a sort that in HSE06 is almost never as stable as charge +1, except in Ga-rich films with no In.", "r²SCAN": 20.1, "LAK": 21.6, "HSE06": 20.7}, {"member": "cell 1, site 81, Ga 60 (4 O)", "note": "Its form is of a sort that in HSE06 is almost never as stable as charge +1, except in Ga-rich films with no In.", "r²SCAN": 6.2, "LAK": 6.3, "HSE06": 6.4}, {"member": "cell 2, site 125, Ga 35 (3 O and 1 H)", "note": "Its form is of a sort that in HSE06 is almost never as stable as charge +1, except in Ga-rich films with no In.", "r²SCAN": 15.9, "LAK": 16.1, "HSE06": 16.8}, {"member": "cell 2, site 98, Ga 34 (3 O)", "note": "Its form leaves a lasting rearrangement of the film. Its form lies over another that a wider search found at its site. Its form is of a sort that in HSE06 is almost never as stable as charge +1, except in Ga-rich films with no In.", "r²SCAN": 17.0, "LAK": 18.4, "HSE06": 17.9}, {"member": "cell 2, site 98, Ga 62 (4 O)", "note": "Its form leaves a lasting rearrangement of the film. Its form lies over another that a wider search found at its site. Its form is of a sort that in HSE06 is almost never as stable as charge +1, except in Ga-rich films with no In.", "r²SCAN": 24.0, "LAK": 23.5, "HSE06": 24.8}, {"member": "cell 3, site 161, Ga 46 (3 O)", "note": "Its form lies over another that a wider search found at its site. Its form is of a sort that in HSE06 is almost never as stable as charge +1, except in Ga-rich films with no In.", "LAK": 27.0, "HSE06": 26.2}, {"member": "cell 3, site 161, Ga 70 (4 O)", "note": "Its form lies over another that a wider search found at its site. Its form is of a sort that in HSE06 is almost never as stable as charge +1, except in Ga-rich films with no In.", "r²SCAN": 23.4, "LAK": 23.7, "HSE06": 23.9}, {"member": "cell 3, site 167, Ga 17 (3 O)", "note": "Its form is of a sort that in HSE06 is almost never as stable as charge +1, except in Ga-rich films with no In.", "r²SCAN": 19.7, "LAK": 21.4, "HSE06": 20.5}, {"member": "cell 3, site 95, Ga 22 (3 O)", "note": "Its form leaves a lasting rearrangement of the film. Its form lies over another that a wider search found at its site. Its form is of a sort that in HSE06 is almost never as stable as charge +1, except in Ga-rich films with no In.", "r²SCAN": 15.0, "LAK": 16.3, "HSE06": 15.4}, {"member": "cell 4, site 106, Ga 34 (3 O and 1 H)", "note": "Its form is shallow in r²SCAN, and may ionise in a larger cell. Its form lies over another that a wider search found at its site. Its form is of a sort that in HSE06 is almost never as stable as charge +1, except in Ga-rich films with no In.", "r²SCAN": 27.9, "LAK": 29.4, "HSE06": 29.5}, {"member": "cell 4, site 106, Ga 62 (4 O)", "note": "Its form is shallow in r²SCAN, and may ionise in a larger cell. Its form lies over another that a wider search found at its site. Its form is of a sort that in HSE06 is almost never as stable as charge +1, except in Ga-rich films with no In.", "r²SCAN": 17.5, "LAK": 18.3, "HSE06": 18.4}, {"member": "cell 4, site 140, Ga 15 (3 O)", "note": "Its form lies over another that a wider search found at its site. Its form is of a sort that in HSE06 is almost never as stable as charge +1, except in Ga-rich films with no In.", "r²SCAN": 24.3, "HSE06": 25.1}, {"member": "cell 4, site 140, Ga 40 (3 O)", "note": "Its form lies over another that a wider search found at its site. Its form is of a sort that in HSE06 is almost never as stable as charge +1, except in Ga-rich films with no In.", "r²SCAN": 25.0, "LAK": 26.6}, {"member": "cell 4, site 73, Ga 30 (3 O)", "note": "Its form leaves a lasting rearrangement of the film. Its form is of a sort that in HSE06 is almost never as stable as charge +1, except in Ga-rich films with no In.", "r²SCAN": 20.4, "LAK": 21.9, "HSE06": 21.5}, {"member": "cell 4, site 73, Ga 69 (4 O)", "note": "Its form leaves a lasting rearrangement of the film. Its form is of a sort that in HSE06 is almost never as stable as charge +1, except in Ga-rich films with no In.", "r²SCAN": 22.8, "LAK": 24.0, "HSE06": 23.7}, {"member": "cell 5, site 119, Ga 51 (3 O)", "note": "Its form is of a sort that in HSE06 is almost never as stable as charge +1, except in Ga-rich films with no In.", "r²SCAN": 29.3, "LAK": 30.9, "HSE06": 30.7}, {"member": "cell 5, site 119, Ga 69 (3 O and 1 H)", "note": "Its form is of a sort that in HSE06 is almost never as stable as charge +1, except in Ga-rich films with no In.", "r²SCAN": 17.5, "LAK": 18.6, "HSE06": 18.1}, {"member": "cell 5, site 128, Ga 26 (3 O)", "note": "Its form lies over another that a wider search found at its site. Its form is of a sort that in HSE06 is almost never as stable as charge +1, except in Ga-rich films with no In.", "r²SCAN": 16.1, "LAK": 18.0, "HSE06": 16.7}, {"member": "cell 5, site 128, from a later search, Ga 26 (3 O)", "note": "Its form leaves a lasting rearrangement of the film. Its form lies over another that a wider search found at its site. Its form is of a sort that in HSE06 is almost never as stable as charge +1, except in Ga-rich films with no In.", "r²SCAN": 22.6, "LAK": 24.5, "HSE06": 23.4}, {"member": "cell 5, site 147, Ga 36 (3 O and 1 H)", "note": "Its form is of a sort that in HSE06 is almost never as stable as charge +1, except in Ga-rich films with no In.", "r²SCAN": 25.1, "LAK": 26.4, "HSE06": 26.3}, {"member": "cell 5, site 147, Ga 43 (3 O)", "note": "Its form is of a sort that in HSE06 is almost never as stable as charge +1, except in Ga-rich films with no In.", "r²SCAN": 29.4, "LAK": 30.9, "HSE06": 30.6}, {"member": "cell 6, site 101, Ga 24 (3 O and 1 H)", "note": "Its form is shallow in r²SCAN, and may ionise in a larger cell. Its form lies over another that a wider search found at its site. Its form is of a sort that in HSE06 is almost never as stable as charge +1, except in Ga-rich films with no In. Its form relaxes to another structure in HSE06.", "r²SCAN": 13.4, "LAK": 14.7, "HSE06": 14.6}, {"member": "cell 6, site 101, Ga 34 (3 O)", "note": "Its form is shallow in r²SCAN, and may ionise in a larger cell. Its form lies over another that a wider search found at its site. Its form is of a sort that in HSE06 is almost never as stable as charge +1, except in Ga-rich films with no In. Its form relaxes to another structure in HSE06.", "r²SCAN": 41.8, "LAK": 43.0, "HSE06": 43.9}, {"member": "cell 6, site 101, from a later search, Ga 24 (3 O)", "note": "Its form lies over another that a wider search found at its site. Its form is of a sort that in HSE06 is almost never as stable as charge +1, except in Ga-rich films with no In.", "r²SCAN": 20.2, "LAK": 20.5, "HSE06": 20.7}, {"member": "cell 6, site 127, Ga 13 (3 O)", "note": "Its form lies over another that a wider search found at its site. Its form is of a sort that in HSE06 is almost never as stable as charge +1, except in Ga-rich films with no In.", "r²SCAN": 18.8, "LAK": 20.4, "HSE06": 19.8}, {"member": "cell 6, site 127, Ga 63 (3 O and 1 H)", "note": "Its form lies over another that a wider search found at its site. Its form is of a sort that in HSE06 is almost never as stable as charge +1, except in Ga-rich films with no In.", "r²SCAN": 27.6, "LAK": 28.9, "HSE06": 28.9}, {"member": "cell 6, site 127, from a later search, Ga 13 (3 O)", "note": "Its form is of a sort that in HSE06 is almost never as stable as charge +1, except in Ga-rich films with no In.", "r²SCAN": 18.3, "LAK": 19.8, "HSE06": 19.2}, {"member": "cell 6, site 127, from a later search, Ga 63 (3 O and 1 H)", "note": "Its form is of a sort that in HSE06 is almost never as stable as charge +1, except in Ga-rich films with no In.", "r²SCAN": 27.5, "LAK": 28.8, "HSE06": 28.8}, {"note": "Its form is shallow in r²SCAN, and may ionise in a larger cell. Its form lies over another that a wider search found at its site. Its form is of a sort that in HSE06 is almost never as stable as charge +1, except in Ga-rich films with no In.", "r²SCAN": 15.0, "LAK": 15.5, "HSE06": 16.2}, {"member": "cell 7, site 80, Ga 69 (2 O and 1 H)", "note": "Its form lies over another that a wider search found at its site. Its form is of a sort that in HSE06 is almost never as stable as charge +1, except in Ga-rich films with no In.", "r²SCAN": 24.0, "LAK": 24.9, "HSE06": 24.8}, {"member": "cell 7, site 80, from a later search, Ga 23 (3 O)", "note": "Its form is of a sort that in HSE06 is almost never as stable as charge +1, except in Ga-rich films with no In.", "r²SCAN": 17.7, "LAK": 18.8, "HSE06": 18.2}, {"member": "cell 7, site 80, from a later search, Ga 69 (2 O and 1 H)", "note": "Its form is of a sort that in HSE06 is almost never as stable as charge +1, except in Ga-rich films with no In.", "r²SCAN": 20.8, "LAK": 22.1, "HSE06": 21.6}, {"member": "cell 7, site 85, Ga 65 (3 O)", "note": "Its form is of a sort that in HSE06 is almost never as stable as charge +1, except in Ga-rich films with no In.", "r²SCAN": 37.5, "LAK": 39.4, "HSE06": 38.6}, {"member": "cell 7, site 94, Ga 40 (3 O)", "note": "Its form is shallow in r²SCAN, and may ionise in a larger cell. Its form lies over another that a wider search found at its site. Its form is of a sort that in HSE06 is almost never as stable as charge +1, except in Ga-rich films with no In.", "r²SCAN": 25.3, "LAK": 26.9, "HSE06": 26.0}, {"member": "cell 8, site 131, Ga 48 (3 O)", "note": "Its form is of a sort that in HSE06 is almost never as stable as charge +1, except in Ga-rich films with no In.", "r²SCAN": 22.0, "LAK": 23.4, "HSE06": 23.3}, {"member": "cell 8, site 131, Ga 65 (3 O)", "note": "Its form is of a sort that in HSE06 is almost never as stable as charge +1, except in Ga-rich films with no In.", "r²SCAN": 15.7, "LAK": 16.4, "HSE06": 16.2}, {"member": "cell 8, site 93, Ga 21 (3 O)", "note": "Its form is of a sort that in HSE06 is almost never as stable as charge +1, except in Ga-rich films with no In.", "r²SCAN": 24.4, "HSE06": 25.0}, {"member": "cell 8, site 99, Ga 26 (3 O and 1 H)", "note": "Its form is of a sort that in HSE06 is almost never as stable as charge +1, except in Ga-rich films with no In.", "r²SCAN": 24.5, "HSE06": 25.4}]}, {"quantity": "the size of ⁷¹Ga's C_Q at the nearest metal to an H on metal at charge −1 (with two electrons trapped on metals), in MHz", "methods_and_checks": ["Plane-wave PAW DFT in VASP 6.6.1, with the potentials In_d, Ga_d_GW, Zn, O and H, at 450 eV, in a periodic amorphous cell of about 72 metal atoms, made self-consistent at the one k-point (¼, ¼, ¼). Each run begins with a rough one in PBEsol, which in a charged cell gives a BRMIX warning, as it starts from neutral atoms. Every run is a single point at a structure that r²SCAN relaxed in our DFT code, in a cell that a learned potential had quenched. A defect's structure is a minimum from a search about one site. It needn't be the lowest there, nor its charge the stable one. The cell has one defect for about 100 O, and a uniform background cancels any charge. Its O are matched to the perfect film's by the least movement, which also names any vacant site, and a distance from the defect is from the nearest of that site and its H. r²SCAN and LAK are meta-GGAs, and HSE06 is a screened hybrid. A quadrupole coupling, as NMR sees it, is C_Q = eQV_zz/h, where V_zz is the largest principal value in size of the electric field gradient at the nucleus, with the atoms at rest and no spin. η is that tensor's asymmetry, from 0 to 1, and near 1 the sign of C_Q means little. Q is 2.85783 for ²H, −25.58 for ¹⁷O, 772 for ¹¹⁵In, 107 for ⁷¹Ga and 122 for ⁶⁷Zn, in mb (Pyykkö, Mol. Phys. 116, 1328, 2018), the last good to 8%. The cores are frozen, so their polarisation is left out. The atoms described are any H, any hydroxyl's O, the nearest metal to any H on metal and, where electrons are trapped, the nearby metal or pair of metals whose spheres gain most s electrons in r²SCAN. Beside an H, those must also match the metals that hold the electrons in our DFT code. If that leaves no O or no metal, the most changed one is added, which is that within 4 Å whose 1s level the defect moves most, up or down. In, Ga and Zn count as bonded to O within 2.65, 2.35 and 2.5 Å, and to H within 2.45, 2.2 and 2.25, and H to O within 1.3. Against PySCF's r²SCAN with all electrons in 11 small molecules, the gradients at In, Ga and Zn were on average 10 to 12% too small with the usual potentials, and 2 to 4% with semicore ones, which free the next s and p shells. With either they were about 4% too small at O, and 3% too large at H. In four cells of amorphous InGaZnO₄, semicore potentials raised In's by 10%, Ga's by 9% and Zn's by 4%. No value here is corrected for that. In five defects' cells with the usual potentials, a cutoff of 600 eV or four k-points moved an element's in r²SCAN by under 1% on average. No larger cell was tried, and no second code has repeated a film. Against seven measured couplings of Zn, Ga and O in crystalline oxides and hydroxides, r²SCAN's median miss was 20%, which misses our bar of 15%, LAK's 20% and HSE06's 18%. r²SCAN's were 20 to 26% too small at three Ga, 43% at the one Zn, and up to 17% too large at three O. With semicore potentials, which we tried afterwards, its median miss was 18%. We found none at In or H, or in a film."], "members": [{"member": "cell 1, site 114, Ga 38 (4 O and 1 H)", "note": "Its form lies over another that a wider search found at its site. Its form is of a sort that in HSE06 is almost never as stable as charge +1, except in Ga-rich films with no In.", "r²SCAN": 22.6, "LAK": 22.6, "HSE06": 23.2}, {"member": "cell 1, site 151, Ga 58 (4 O and 1 H)", "note": "Its form lies over another that a wider search found at its site. Its form is of a sort that in HSE06 is almost never as stable as charge +1, except in Ga-rich films with no In.", "r²SCAN": 8.5, "LAK": 8.6, "HSE06": 9.0}, {"member": "cell 1, site 151, from a later search, Ga 71 (4 O and 1 H)", "note": "Its form is of a sort that in HSE06 is almost never as stable as charge +1, except in Ga-rich films with no In.", "LAK": 26.3, "HSE06": 26.9}, {"member": "cell 1, site 81, Ga 23 (4 O and 1 H)", "note": "Its form is of a sort that in HSE06 is almost never as stable as charge +1, except in Ga-rich films with no In.", "r²SCAN": 17.0, "LAK": 17.1, "HSE06": 17.3}, {"member": "cell 2, site 125, Ga 48 (4 O and 1 H)", "note": "Its form is of a sort that in HSE06 is almost never as stable as charge +1, except in Ga-rich films with no In.", "r²SCAN": 16.8, "LAK": 17.0, "HSE06": 17.7}, {"member": "cell 2, site 177, Ga 65 (4 O and 1 H)", "note": "Its form is of a sort that in HSE06 is almost never as stable as charge +1, except in Ga-rich films with no In.", "r²SCAN": 20.4, "LAK": 20.2, "HSE06": 20.8}, {"member": "cell 2, site 98, Ga 66 (4 O and 1 H)", "note": "Its form leaves a lasting rearrangement of the film. Its form lies over another that a wider search found at its site. Its form is of a sort that in HSE06 is almost never as stable as charge +1, except in Ga-rich films with no In.", "r²SCAN": 30.7, "LAK": 30.6, "HSE06": 31.4}, {"member": "cell 3, site 161, Ga 18 (3 O and 1 H)", "note": "Its form lies over another that a wider search found at its site. Its form is of a sort that in HSE06 is almost never as stable as charge +1, except in Ga-rich films with no In.", "r²SCAN": 30.9, "LAK": 30.9, "HSE06": 31.7}, {"member": "cell 3, site 167, Ga 42 (3 O and 1 H)", "note": "Its form is of a sort that in HSE06 is almost never as stable as charge +1, except in Ga-rich films with no In.", "r²SCAN": 15.7, "LAK": 15.4, "HSE06": 15.8}, {"member": "cell 3, site 95, Ga 39 (3 O and 1 H)", "note": "Its form leaves a lasting rearrangement of the film. Its form lies over another that a wider search found at its site. Its form is of a sort that in HSE06 is almost never as stable as charge +1, except in Ga-rich films with no In.", "r²SCAN": 9.5, "LAK": 9.6, "HSE06": 9.5}, {"member": "cell 4, site 106, Ga 22 (5 O and 1 H)", "note": "Its form is shallow in r²SCAN, and may ionise in a larger cell. Its form lies over another that a wider search found at its site. Its form is of a sort that in HSE06 is almost never as stable as charge +1, except in Ga-rich films with no In.", "r²SCAN": 33.0, "LAK": 33.2, "HSE06": 34.1}, {"member": "cell 4, site 140, Ga 29 (4 O and 1 H)", "note": "Its form lies over another that a wider search found at its site. Its form is of a sort that in HSE06 is almost never as stable as charge +1, except in Ga-rich films with no In.", "r²SCAN": 16.9, "LAK": 16.8, "HSE06": 17.6}, {"member": "cell 4, site 73, Ga 42 (3 O and 1 H)", "note": "Its form leaves a lasting rearrangement of the film. Its form is of a sort that in HSE06 is almost never as stable as charge +1, except in Ga-rich films with no In.", "r²SCAN": 7.9, "LAK": 7.8, "HSE06": 8.1}, {"member": "cell 5, site 128, Ga 66 (3 O and 1 H)", "note": "Its form lies over another that a wider search found at its site. Its form is of a sort that in HSE06 is almost never as stable as charge +1, except in Ga-rich films with no In.", "r²SCAN": 22.5, "LAK": 22.4, "HSE06": 22.8}, {"member": "cell 5, site 147, Ga 62 (3 O and 1 H)", "note": "Its form is of a sort that in HSE06 is almost never as stable as charge +1, except in Ga-rich films with no In.", "r²SCAN": 19.2, "LAK": 19.2, "HSE06": 19.5}, {"member": "cell 6, site 101, from a later search, Ga 34 (3 O and 1 H)", "note": "Its form lies over another that a wider search found at its site. Its form is of a sort that in HSE06 is almost never as stable as charge +1, except in Ga-rich films with no In.", "r²SCAN": 37.9, "LAK": 38.0, "HSE06": 38.9}, {"member": "cell 7, site 80, Ga 17 (4 O and 1 H)", "note": "Its form lies over another that a wider search found at its site. Its form is of a sort that in HSE06 is almost never as stable as charge +1, except in Ga-rich films with no In.", "r²SCAN": 17.0, "LAK": 17.2, "HSE06": 17.9}, {"member": "cell 7, site 85, Ga 56 (3 O and 1 H)", "note": "Its form is of a sort that in HSE06 is almost never as stable as charge +1, except in Ga-rich films with no In.", "r²SCAN": 23.3, "LAK": 23.2, "HSE06": 23.6}, {"member": "cell 7, site 94, Ga 37 (3 O and 1 H)", "note": "Its form is shallow in r²SCAN, and may ionise in a larger cell. Its form lies over another that a wider search found at its site. Its form is of a sort that in HSE06 is almost never as stable as charge +1, except in Ga-rich films with no In.", "LAK": 25.4, "HSE06": 25.7}, {"member": "cell 8, site 131, Ga 55 (4 O and 1 H)", "note": "Its form is of a sort that in HSE06 is almost never as stable as charge +1, except in Ga-rich films with no In.", "r²SCAN": 17.7, "LAK": 17.7, "HSE06": 17.9}, {"member": "cell 8, site 93, Ga 16 (3 O and 1 H)", "note": "Its form is of a sort that in HSE06 is almost never as stable as charge +1, except in Ga-rich films with no In.", "r²SCAN": 27.4, "LAK": 27.4, "HSE06": 28.0}, {"member": "cell 8, site 99, Ga 41 (3 O and 1 H)", "note": "Its form is of a sort that in HSE06 is almost never as stable as charge +1, except in Ga-rich films with no In.", "r²SCAN": 22.0, "LAK": 21.9, "HSE06": 22.2}]}, {"quantity": "the size of ²H's C_Q at an H on metal at charge −1 (with two electrons trapped on metals), in MHz", "methods_and_checks": ["Plane-wave PAW DFT in VASP 6.6.1, with the potentials In_d, Ga_d_GW, Zn, O and H, at 450 eV, in a periodic amorphous cell of about 72 metal atoms, made self-consistent at the one k-point (¼, ¼, ¼). Each run begins with a rough one in PBEsol, which in a charged cell gives a BRMIX warning, as it starts from neutral atoms. Every run is a single point at a structure that r²SCAN relaxed in our DFT code, in a cell that a learned potential had quenched. A defect's structure is a minimum from a search about one site. It needn't be the lowest there, nor its charge the stable one. The cell has one defect for about 100 O, and a uniform background cancels any charge. Its O are matched to the perfect film's by the least movement, which also names any vacant site, and a distance from the defect is from the nearest of that site and its H. r²SCAN and LAK are meta-GGAs, and HSE06 is a screened hybrid. A quadrupole coupling, as NMR sees it, is C_Q = eQV_zz/h, where V_zz is the largest principal value in size of the electric field gradient at the nucleus, with the atoms at rest and no spin. η is that tensor's asymmetry, from 0 to 1, and near 1 the sign of C_Q means little. Q is 2.85783 for ²H, −25.58 for ¹⁷O, 772 for ¹¹⁵In, 107 for ⁷¹Ga and 122 for ⁶⁷Zn, in mb (Pyykkö, Mol. Phys. 116, 1328, 2018), the last good to 8%. The cores are frozen, so their polarisation is left out. The atoms described are any H, any hydroxyl's O, the nearest metal to any H on metal and, where electrons are trapped, the nearby metal or pair of metals whose spheres gain most s electrons in r²SCAN. Beside an H, those must also match the metals that hold the electrons in our DFT code. If that leaves no O or no metal, the most changed one is added, which is that within 4 Å whose 1s level the defect moves most, up or down. In, Ga and Zn count as bonded to O within 2.65, 2.35 and 2.5 Å, and to H within 2.45, 2.2 and 2.25, and H to O within 1.3. Against PySCF's r²SCAN with all electrons in 11 small molecules, the gradients at In, Ga and Zn were on average 10 to 12% too small with the usual potentials, and 2 to 4% with semicore ones, which free the next s and p shells. With either they were about 4% too small at O, and 3% too large at H. In four cells of amorphous InGaZnO₄, semicore potentials raised In's by 10%, Ga's by 9% and Zn's by 4%. No value here is corrected for that. In five defects' cells with the usual potentials, a cutoff of 600 eV or four k-points moved an element's in r²SCAN by under 1% on average. No larger cell was tried, and no second code has repeated a film. Against seven measured couplings of Zn, Ga and O in crystalline oxides and hydroxides, r²SCAN's median miss was 20%, which misses our bar of 15%, LAK's 20% and HSE06's 18%. r²SCAN's were 20 to 26% too small at three Ga, 43% at the one Zn, and up to 17% too large at three O. With semicore potentials, which we tried afterwards, its median miss was 18%. We found none at In or H, or in a film."], "members": [{"note": "Its form lies over another that a wider search found at its site. Its form is of a sort that in HSE06 is almost never as stable as charge +1, except in Ga-rich films with no In.", "r²SCAN": 0.08, "HSE06": 0.082}, {"note": "Its form lies over another that a wider search found at its site. Its form is of a sort that in HSE06 is almost never as stable as charge +1, except in Ga-rich films with no In.", "r²SCAN": 0.09, "LAK": 0.093, "HSE06": 0.093}, {"note": "Its form is of a sort that in HSE06 is almost never as stable as charge +1, except in Ga-rich films with no In.", "r²SCAN": 0.066, "LAK": 0.069, "HSE06": 0.067}, {"note": "Its form is of a sort that in HSE06 is almost never as stable as charge +1, except in Ga-rich films with no In.", "r²SCAN": 0.074, "LAK": 0.077, "HSE06": 0.077}, {"note": "Its form is of a sort that in HSE06 is almost never as stable as charge +1, except in Ga-rich films with no In.", "r²SCAN": 0.075, "LAK": 0.078, "HSE06": 0.078}, {"note": "Its form is of a sort that in HSE06 is almost never as stable as charge +1, except in Ga-rich films with no In.", "r²SCAN": 0.072, "LAK": 0.075, "HSE06": 0.072}, {"note": "Its form leaves a lasting rearrangement of the film. Its form lies over another that a wider search found at its site. Its form is of a sort that in HSE06 is almost never as stable as charge +1, except in Ga-rich films with no In.", "r²SCAN": 0.096, "LAK": 0.1, "HSE06": 0.097}, {"note": "Its form lies over another that a wider search found at its site. Its form is of a sort that in HSE06 is almost never as stable as charge +1, except in Ga-rich films with no In.", "r²SCAN": 0.086, "LAK": 0.089, "HSE06": 0.086}, {"note": "Its form is of a sort that in HSE06 is almost never as stable as charge +1, except in Ga-rich films with no In.", "r²SCAN": 0.101, "LAK": 0.105, "HSE06": 0.103}, {"note": "Its form leaves a lasting rearrangement of the film. Its form lies over another that a wider search found at its site. Its form is of a sort that in HSE06 is almost never as stable as charge +1, except in Ga-rich films with no In.", "r²SCAN": 0.1, "LAK": 0.104, "HSE06": 0.104}, {"note": "Its form is shallow in r²SCAN, and may ionise in a larger cell. Its form lies over another that a wider search found at its site. Its form is of a sort that in HSE06 is almost never as stable as charge +1, except in Ga-rich films with no In.", "r²SCAN": 0.074, "LAK": 0.078, "HSE06": 0.076}, {"note": "Its form lies over another that a wider search found at its site. Its form is of a sort that in HSE06 is almost never as stable as charge +1, except in Ga-rich films with no In.", "r²SCAN": 0.047, "LAK": 0.048, "HSE06": 0.049}, {"note": "Its form leaves a lasting rearrangement of the film. Its form is of a sort that in HSE06 is almost never as stable as charge +1, except in Ga-rich films with no In.", "r²SCAN": 0.08, "HSE06": 0.082}, {"note": "Its form is of a sort that in HSE06 is almost never as stable as charge +1, except in Ga-rich films with no In.", "r²SCAN": 0.054, "LAK": 0.056, "HSE06": 0.056}, {"note": "Its form lies over another that a wider search found at its site. Its form is of a sort that in HSE06 is almost never as stable as charge +1, except in Ga-rich films with no In.", "r²SCAN": 0.071, "LAK": 0.073, "HSE06": 0.072}, {"note": "Its form leaves a lasting rearrangement of the film. Its form lies over another that a wider search found at its site. Its form is of a sort that in HSE06 is almost never as stable as charge +1, except in Ga-rich films with no In.", "r²SCAN": 0.036, "LAK": 0.038, "HSE06": 0.037}, {"note": "Its form is of a sort that in HSE06 is almost never as stable as charge +1, except in Ga-rich films with no In.", "r²SCAN": 0.07, "LAK": 0.073, "HSE06": 0.071}, {"note": "Its form is shallow in r²SCAN, and may ionise in a larger cell. Its form lies over another that a wider search found at its site. Its form is of a sort that in HSE06 is almost never as stable as charge +1, except in Ga-rich films with no In. Its form relaxes to another structure in HSE06.", "r²SCAN": 0.043, "LAK": 0.045, "HSE06": 0.045}, {"note": "Its form lies over another that a wider search found at its site. Its form is of a sort that in HSE06 is almost never as stable as charge +1, except in Ga-rich films with no In.", "r²SCAN": 0.088, "LAK": 0.092, "HSE06": 0.089}, {"note": "Its form lies over another that a wider search found at its site. Its form is of a sort that in HSE06 is almost never as stable as charge +1, except in Ga-rich films with no In.", "r²SCAN": 0.074, "LAK": 0.077, "HSE06": 0.074}, {"note": "Its form is of a sort that in HSE06 is almost never as stable as charge +1, except in Ga-rich films with no In.", "r²SCAN": 0.075, "LAK": 0.079, "HSE06": 0.076}, {"note": "Its form is shallow in r²SCAN, and may ionise in a larger cell. Its form lies over another that a wider search found at its site. Its form is of a sort that in HSE06 is almost never as stable as charge +1, except in Ga-rich films with no In.", "r²SCAN": 0.068, "LAK": 0.072, "HSE06": 0.071}, {"note": "Its form lies over another that a wider search found at its site. Its form is of a sort that in HSE06 is almost never as stable as charge +1, except in Ga-rich films with no In.", "r²SCAN": 0.042, "LAK": 0.043, "HSE06": 0.045}, {"note": "Its form is of a sort that in HSE06 is almost never as stable as charge +1, except in Ga-rich films with no In.", "r²SCAN": 0.065, "LAK": 0.068, "HSE06": 0.067}, {"note": "Its form is of a sort that in HSE06 is almost never as stable as charge +1, except in Ga-rich films with no In.", "r²SCAN": 0.08}, {"note": "Its form is shallow in r²SCAN, and may ionise in a larger cell. Its form lies over another that a wider search found at its site. Its form is of a sort that in HSE06 is almost never as stable as charge +1, except in Ga-rich films with no In.", "r²SCAN": 0.082, "LAK": 0.085, "HSE06": 0.083}, {"note": "Its form is of a sort that in HSE06 is almost never as stable as charge +1, except in Ga-rich films with no In.", "r²SCAN": 0.112, "LAK": 0.116, "HSE06": 0.116}, {"note": "Its form is of a sort that in HSE06 is almost never as stable as charge +1, except in Ga-rich films with no In."}, {"note": "Its form is of a sort that in HSE06 is almost never as stable as charge +1, except in Ga-rich films with no In.", "r²SCAN": 0.097, "LAK": 0.101, "HSE06": 0.099}]}, {"quantity": "the size of ²H's C_Q at an H on metal at charge +1, in MHz", "methods_and_checks": ["Plane-wave PAW DFT in VASP 6.6.1, with the potentials In_d, Ga_d_GW, Zn, O and H, at 450 eV, in a periodic amorphous cell of about 72 metal atoms, made self-consistent at the one k-point (¼, ¼, ¼). Each run begins with a rough one in PBEsol, which in a charged cell gives a BRMIX warning, as it starts from neutral atoms. Every run is a single point at a structure that r²SCAN relaxed in our DFT code, in a cell that a learned potential had quenched. A defect's structure is a minimum from a search about one site. It needn't be the lowest there, nor its charge the stable one. The cell has one defect for about 100 O, and a uniform background cancels any charge. Its O are matched to the perfect film's by the least movement, which also names any vacant site, and a distance from the defect is from the nearest of that site and its H. r²SCAN and LAK are meta-GGAs, and HSE06 is a screened hybrid. A quadrupole coupling, as NMR sees it, is C_Q = eQV_zz/h, where V_zz is the largest principal value in size of the electric field gradient at the nucleus, with the atoms at rest and no spin. η is that tensor's asymmetry, from 0 to 1, and near 1 the sign of C_Q means little. Q is 2.85783 for ²H, −25.58 for ¹⁷O, 772 for ¹¹⁵In, 107 for ⁷¹Ga and 122 for ⁶⁷Zn, in mb (Pyykkö, Mol. Phys. 116, 1328, 2018), the last good to 8%. The cores are frozen, so their polarisation is left out. The atoms described are any H, any hydroxyl's O, the nearest metal to any H on metal and, where electrons are trapped, the nearby metal or pair of metals whose spheres gain most s electrons in r²SCAN. Beside an H, those must also match the metals that hold the electrons in our DFT code. If that leaves no O or no metal, the most changed one is added, which is that within 4 Å whose 1s level the defect moves most, up or down. In, Ga and Zn count as bonded to O within 2.65, 2.35 and 2.5 Å, and to H within 2.45, 2.2 and 2.25, and H to O within 1.3. Against PySCF's r²SCAN with all electrons in 11 small molecules, the gradients at In, Ga and Zn were on average 10 to 12% too small with the usual potentials, and 2 to 4% with semicore ones, which free the next s and p shells. With either they were about 4% too small at O, and 3% too large at H. In four cells of amorphous InGaZnO₄, semicore potentials raised In's by 10%, Ga's by 9% and Zn's by 4%. No value here is corrected for that. In five defects' cells with the usual potentials, a cutoff of 600 eV or four k-points moved an element's in r²SCAN by under 1% on average. No larger cell was tried, and no second code has repeated a film. Against seven measured couplings of Zn, Ga and O in crystalline oxides and hydroxides, r²SCAN's median miss was 20%, which misses our bar of 15%, LAK's 20% and HSE06's 18%. r²SCAN's were 20 to 26% too small at three Ga, 43% at the one Zn, and up to 17% too large at three O. With semicore potentials, which we tried afterwards, its median miss was 18%. We found none at In or H, or in a film."], "members": [{"r²SCAN": 0.082, "LAK": 0.085}, {"r²SCAN": 0.061, "LAK": 0.063, "HSE06": 0.065}, {"r²SCAN": 0.078}, {"r²SCAN": 0.074, "LAK": 0.077, "HSE06": 0.076}, {"r²SCAN": 0.063, "LAK": 0.066, "HSE06": 0.064}, {"note": "Its form leaves a lasting rearrangement of the film.", "r²SCAN": 0.077, "HSE06": 0.077}, {"note": "Its form leaves a lasting rearrangement of the film.", "r²SCAN": 0.083, "LAK": 0.087}, {"note": "Its form relaxes to another structure in HSE06.", "r²SCAN": 0.078, "LAK": 0.08}, {"r²SCAN": 0.059, "LAK": 0.062, "HSE06": 0.06}, {"r²SCAN": 0.073, "LAK": 0.076, "HSE06": 0.073}, {"note": "Its form leaves a lasting rearrangement of the film. Its form relaxes to another structure in HSE06.", "r²SCAN": 0.041, "LAK": 0.043, "HSE06": 0.042}, {"r²SCAN": 0.073, "LAK": 0.077, "HSE06": 0.074}, {"r²SCAN": 0.067, "LAK": 0.069, "HSE06": 0.068}, {"r²SCAN": 0.082, "LAK": 0.085}, {"note": "Its form lies over another that a wider search found at its site.", "r²SCAN": 0.089, "LAK": 0.093, "HSE06": 0.091}, {"r²SCAN": 0.074, "LAK": 0.076, "HSE06": 0.077}, {"note": "Its form leaves a lasting rearrangement of the film.", "r²SCAN": 0.065, "LAK": 0.068, "HSE06": 0.066}, {"note": "Its form leaves a lasting rearrangement of the film.", "r²SCAN": 0.08}, {"note": "Its form leaves a lasting rearrangement of the film.", "r²SCAN": 0.083, "LAK": 0.086, "HSE06": 0.086}, {"r²SCAN": 0.057, "LAK": 0.059, "HSE06": 0.059}, {"r²SCAN": 0.082, "LAK": 0.086}, {"note": "Its form leaves a lasting rearrangement of the film.", "r²SCAN": 0.097, "LAK": 0.1, "HSE06": 0.099}, {"r²SCAN": 0.1, "LAK": 0.103, "HSE06": 0.104}, {"note": "Its form leaves a lasting rearrangement of the film.", "r²SCAN": 0.076, "LAK": 0.079, "HSE06": 0.076}]}, {"quantity": "the size of ¹⁷O's C_Q at the most changed O within 4 Å at charge +1, in MHz", "methods_and_checks": ["Plane-wave PAW DFT in VASP 6.6.1, with the potentials In_d, Ga_d_GW, Zn, O and H, at 450 eV, in a periodic amorphous cell of about 72 metal atoms, made self-consistent at the one k-point (¼, ¼, ¼). Each run begins with a rough one in PBEsol, which in a charged cell gives a BRMIX warning, as it starts from neutral atoms. Every run is a single point at a structure that r²SCAN relaxed in our DFT code, in a cell that a learned potential had quenched. A defect's structure is a minimum from a search about one site. It needn't be the lowest there, nor its charge the stable one. The cell has one defect for about 100 O, and a uniform background cancels any charge. Its O are matched to the perfect film's by the least movement, which also names any vacant site, and a distance from the defect is from the nearest of that site and its H. r²SCAN and LAK are meta-GGAs, and HSE06 is a screened hybrid. A quadrupole coupling, as NMR sees it, is C_Q = eQV_zz/h, where V_zz is the largest principal value in size of the electric field gradient at the nucleus, with the atoms at rest and no spin. η is that tensor's asymmetry, from 0 to 1, and near 1 the sign of C_Q means little. Q is 2.85783 for ²H, −25.58 for ¹⁷O, 772 for ¹¹⁵In, 107 for ⁷¹Ga and 122 for ⁶⁷Zn, in mb (Pyykkö, Mol. Phys. 116, 1328, 2018), the last good to 8%. The cores are frozen, so their polarisation is left out. The atoms described are any H, any hydroxyl's O, the nearest metal to any H on metal and, where electrons are trapped, the nearby metal or pair of metals whose spheres gain most s electrons in r²SCAN. Beside an H, those must also match the metals that hold the electrons in our DFT code. If that leaves no O or no metal, the most changed one is added, which is that within 4 Å whose 1s level the defect moves most, up or down. In, Ga and Zn count as bonded to O within 2.65, 2.35 and 2.5 Å, and to H within 2.45, 2.2 and 2.25, and H to O within 1.3. Against PySCF's r²SCAN with all electrons in 11 small molecules, the gradients at In, Ga and Zn were on average 10 to 12% too small with the usual potentials, and 2 to 4% with semicore ones, which free the next s and p shells. With either they were about 4% too small at O, and 3% too large at H. In four cells of amorphous InGaZnO₄, semicore potentials raised In's by 10%, Ga's by 9% and Zn's by 4%. No value here is corrected for that. In five defects' cells with the usual potentials, a cutoff of 600 eV or four k-points moved an element's in r²SCAN by under 1% on average. No larger cell was tried, and no second code has repeated a film. Against seven measured couplings of Zn, Ga and O in crystalline oxides and hydroxides, r²SCAN's median miss was 20%, which misses our bar of 15%, LAK's 20% and HSE06's 18%. r²SCAN's were 20 to 26% too small at three Ga, 43% at the one Zn, and up to 17% too large at three O. With semicore potentials, which we tried afterwards, its median miss was 18%. We found none at In or H, or in a film."], "members": [{"member": "cell 1, site 114, O 104 (Ga3)", "r²SCAN": 5.39, "LAK": 5.0, "HSE06": 5.63}, {"member": "cell 1, site 151, O 168 (InGa2)", "r²SCAN": 5.71, "LAK": 5.31, "HSE06": 5.94}, {"member": "cell 1, site 81, O 101 (Ga3)", "r²SCAN": 4.33, "LAK": 4.14, "HSE06": 4.47}, {"member": "cell 2, site 125, O 117 (Ga3)", "r²SCAN": 5.46, "LAK": 5.07, "HSE06": 5.68}, {"member": "cell 2, site 177, O 130 (In2Ga)", "r²SCAN": 3.35, "LAK": 3.12, "HSE06": 3.55}, {"member": "cell 2, site 98, O 133 (InGa3)", "note": "Its form leaves a lasting rearrangement of the film.", "r²SCAN": 1.78, "LAK": 1.72, "HSE06": 1.82}, {"member": "cell 3, site 161, O 132 (InGa2)", "note": "Its form leaves a lasting rearrangement of the film.", "r²SCAN": 5.69, "LAK": 5.47, "HSE06": 5.82}, {"member": "cell 3, site 167, O 89 (Ga3)", "note": "Its form relaxes to another structure in HSE06.", "r²SCAN": 6.66, "LAK": 6.33, "HSE06": 6.82}, {"member": "cell 3, site 95, O 114 (Ga3)", "r²SCAN": 3.87, "LAK": 3.56, "HSE06": 4.03}, {"member": "cell 4, site 106, O 77 (Ga3)", "r²SCAN": 6.53, "LAK": 6.1, "HSE06": 6.73}, {"member": "cell 4, site 140, O 154 (Ga3)", "note": "Its form leaves a lasting rearrangement of the film. Its form relaxes to another structure in HSE06.", "r²SCAN": 5.33, "LAK": 5.08, "HSE06": 5.44}, {"member": "cell 4, site 73, O 148 (Ga3)", "r²SCAN": 5.87, "LAK": 5.42, "HSE06": 6.08}, {"member": "cell 5, site 119, O 137 (In2Ga2)", "r²SCAN": 3.34, "LAK": 3.21, "HSE06": 3.43}, {"member": "cell 5, site 128, O 120 (InGa2)", "r²SCAN": 6.33, "LAK": 5.93, "HSE06": 6.56}, {"member": "cell 5, site 147, O 87 (Ga3)", "note": "Its form lies over another that a wider search found at its site.", "r²SCAN": 5.56, "LAK": 5.3, "HSE06": 5.67}, {"member": "cell 6, site 101, O 108 (InGa2)", "r²SCAN": 6.47, "LAK": 6.07, "HSE06": 6.69}, {"member": "cell 6, site 127, O 137 (InGa2)", "note": "Its form leaves a lasting rearrangement of the film.", "r²SCAN": 6.04, "LAK": 5.69, "HSE06": 6.2}, {"note": "Its form leaves a lasting rearrangement of the film."}, {"member": "cell 7, site 80, O 171 (InGa2)", "note": "Its form leaves a lasting rearrangement of the film.", "r²SCAN": 4.37, "LAK": 4.16, "HSE06": 4.5}, {"member": "cell 7, site 85, O 140 (InGa2)", "r²SCAN": 6.61, "LAK": 6.27, "HSE06": 6.76}, {"member": "cell 7, site 94, O 156 (Ga3)", "r²SCAN": 6.03, "LAK": 5.6, "HSE06": 6.26}, {"member": "cell 8, site 131, O 87 (InGa2)", "note": "Its form leaves a lasting rearrangement of the film.", "r²SCAN": 3.98, "LAK": 3.76, "HSE06": 4.21}, {"member": "cell 8, site 93, O 148 (InGa2)", "r²SCAN": 6.83, "LAK": 6.46, "HSE06": 7.02}, {"member": "cell 8, site 99, O 132 (InGa2)", "note": "Its form leaves a lasting rearrangement of the film.", "r²SCAN": 5.67, "LAK": 5.31, "HSE06": 5.87}]}, {"quantity": "the size of ¹⁷O's C_Q at the most changed O within 4 Å at charge −1 (with two electrons trapped on metals), in MHz", "methods_and_checks": ["Plane-wave PAW DFT in VASP 6.6.1, with the potentials In_d, Ga_d_GW, Zn, O and H, at 450 eV, in a periodic amorphous cell of about 72 metal atoms, made self-consistent at the one k-point (¼, ¼, ¼). Each run begins with a rough one in PBEsol, which in a charged cell gives a BRMIX warning, as it starts from neutral atoms. Every run is a single point at a structure that r²SCAN relaxed in our DFT code, in a cell that a learned potential had quenched. A defect's structure is a minimum from a search about one site. It needn't be the lowest there, nor its charge the stable one. The cell has one defect for about 100 O, and a uniform background cancels any charge. Its O are matched to the perfect film's by the least movement, which also names any vacant site, and a distance from the defect is from the nearest of that site and its H. r²SCAN and LAK are meta-GGAs, and HSE06 is a screened hybrid. A quadrupole coupling, as NMR sees it, is C_Q = eQV_zz/h, where V_zz is the largest principal value in size of the electric field gradient at the nucleus, with the atoms at rest and no spin. η is that tensor's asymmetry, from 0 to 1, and near 1 the sign of C_Q means little. Q is 2.85783 for ²H, −25.58 for ¹⁷O, 772 for ¹¹⁵In, 107 for ⁷¹Ga and 122 for ⁶⁷Zn, in mb (Pyykkö, Mol. Phys. 116, 1328, 2018), the last good to 8%. The cores are frozen, so their polarisation is left out. The atoms described are any H, any hydroxyl's O, the nearest metal to any H on metal and, where electrons are trapped, the nearby metal or pair of metals whose spheres gain most s electrons in r²SCAN. Beside an H, those must also match the metals that hold the electrons in our DFT code. If that leaves no O or no metal, the most changed one is added, which is that within 4 Å whose 1s level the defect moves most, up or down. In, Ga and Zn count as bonded to O within 2.65, 2.35 and 2.5 Å, and to H within 2.45, 2.2 and 2.25, and H to O within 1.3. Against PySCF's r²SCAN with all electrons in 11 small molecules, the gradients at In, Ga and Zn were on average 10 to 12% too small with the usual potentials, and 2 to 4% with semicore ones, which free the next s and p shells. With either they were about 4% too small at O, and 3% too large at H. In four cells of amorphous InGaZnO₄, semicore potentials raised In's by 10%, Ga's by 9% and Zn's by 4%. No value here is corrected for that. In five defects' cells with the usual potentials, a cutoff of 600 eV or four k-points moved an element's in r²SCAN by under 1% on average. No larger cell was tried, and no second code has repeated a film. Against seven measured couplings of Zn, Ga and O in crystalline oxides and hydroxides, r²SCAN's median miss was 20%, which misses our bar of 15%, LAK's 20% and HSE06's 18%. r²SCAN's were 20 to 26% too small at three Ga, 43% at the one Zn, and up to 17% too large at three O. With semicore potentials, which we tried afterwards, its median miss was 18%. We found none at In or H, or in a film."], "members": [{"member": "cell 1, site 114, O 87 (Ga3)", "note": "Its form lies over another that a wider search found at its site. Its form is of a sort that in HSE06 is almost never as stable as charge +1, except in Ga-rich films with no In.", "r²SCAN": 3.41, "LAK": 3.13, "HSE06": 3.57}, {"member": "cell 1, site 151, O 170 (Ga2)", "note": "Its form lies over another that a wider search found at its site. Its form is of a sort that in HSE06 is almost never as stable as charge +1, except in Ga-rich films with no In.", "r²SCAN": 5.31, "LAK": 5.05, "HSE06": 5.44}, {"member": "cell 1, site 151, from a later search, O 98 (Ga3)", "note": "Its form is of a sort that in HSE06 is almost never as stable as charge +1, except in Ga-rich films with no In.", "r²SCAN": 5.96, "LAK": 5.62, "HSE06": 6.12}, {"member": "cell 1, site 81, O 101 (Ga4)", "note": "Its form is of a sort that in HSE06 is almost never as stable as charge +1, except in Ga-rich films with no In.", "r²SCAN": 3.31, "LAK": 3.17, "HSE06": 3.38}, {"member": "cell 2, site 125, O 117 (Ga3)", "note": "Its form is of a sort that in HSE06 is almost never as stable as charge +1, except in Ga-rich films with no In.", "r²SCAN": 5.37, "LAK": 5.0, "HSE06": 5.59}, {"member": "cell 2, site 177, O 130 (In2Ga)", "note": "Its form is of a sort that in HSE06 is almost never as stable as charge +1, except in Ga-rich films with no In.", "r²SCAN": 3.27, "LAK": 3.09, "HSE06": 3.46}, {"member": "cell 2, site 98, O 178 (Ga3)", "note": "Its form leaves a lasting rearrangement of the film. Its form lies over another that a wider search found at its site. Its form is of a sort that in HSE06 is almost never as stable as charge +1, except in Ga-rich films with no In.", "r²SCAN": 6.03, "LAK": 5.68, "HSE06": 6.23}, {"member": "cell 3, site 161, O 129 (Ga3)", "note": "Its form lies over another that a wider search found at its site. Its form is of a sort that in HSE06 is almost never as stable as charge +1, except in Ga-rich films with no In.", "r²SCAN": 6.19, "LAK": 5.88, "HSE06": 6.34}, {"member": "cell 3, site 167, O 89 (Ga3)", "note": "Its form is of a sort that in HSE06 is almost never as stable as charge +1, except in Ga-rich films with no In.", "r²SCAN": 6.31, "LAK": 5.98, "HSE06": 6.49}, {"member": "cell 3, site 95, O 104 (Ga3)", "note": "Its form leaves a lasting rearrangement of the film. Its form lies over another that a wider search found at its site. Its form is of a sort that in HSE06 is almost never as stable as charge +1, except in Ga-rich films with no In.", "r²SCAN": 3.95, "LAK": 3.66, "HSE06": 4.11}, {"member": "cell 4, site 106, O 82 (Ga3)", "note": "Its form is shallow in r²SCAN, and may ionise in a larger cell. Its form lies over another that a wider search found at its site. Its form is of a sort that in HSE06 is almost never as stable as charge +1, except in Ga-rich films with no In.", "r²SCAN": 5.24, "LAK": 4.91, "HSE06": 5.46}, {"member": "cell 4, site 140, O 140 (InGa2)", "note": "Its form lies over another that a wider search found at its site. Its form is of a sort that in HSE06 is almost never as stable as charge +1, except in Ga-rich films with no In.", "r²SCAN": 6.49, "LAK": 6.15, "HSE06": 6.65}, {"member": "cell 4, site 73, O 177 (Ga3)", "note": "Its form leaves a lasting rearrangement of the film. Its form is of a sort that in HSE06 is almost never as stable as charge +1, except in Ga-rich films with no In.", "r²SCAN": 6.55, "LAK": 6.23, "HSE06": 6.72}, {"member": "cell 5, site 119, O 158 (InGa2)", "note": "Its form is of a sort that in HSE06 is almost never as stable as charge +1, except in Ga-rich films with no In.", "r²SCAN": 5.54, "LAK": 5.2, "HSE06": 5.74}, {"member": "cell 5, site 128, O 140 (InGa2)", "note": "Its form lies over another that a wider search found at its site. Its form is of a sort that in HSE06 is almost never as stable as charge +1, except in Ga-rich films with no In.", "r²SCAN": 3.5, "LAK": 3.31, "HSE06": 3.67}, {"member": "cell 5, site 128, from a later search, O 140 (InGa2)", "note": "Its form leaves a lasting rearrangement of the film. Its form lies over another that a wider search found at its site. Its form is of a sort that in HSE06 is almost never as stable as charge +1, except in Ga-rich films with no In.", "r²SCAN": 5.16, "LAK": 4.88, "HSE06": 5.33}, {"member": "cell 5, site 147, O 93 (InGa2)", "note": "Its form is of a sort that in HSE06 is almost never as stable as charge +1, except in Ga-rich films with no In.", "r²SCAN": 4.87, "LAK": 4.5, "HSE06": 5.11}, {"member": "cell 6, site 101, O 132 (InGa2)", "note": "Its form is shallow in r²SCAN, and may ionise in a larger cell. Its form lies over another that a wider search found at its site. Its form is of a sort that in HSE06 is almost never as stable as charge +1, except in Ga-rich films with no In. Its form relaxes to another structure in HSE06.", "r²SCAN": 3.69, "LAK": 3.42, "HSE06": 3.84}, {"member": "cell 6, site 101, from a later search, O 108 (Ga2)", "note": "Its form lies over another that a wider search found at its site. Its form is of a sort that in HSE06 is almost never as stable as charge +1, except in Ga-rich films with no In.", "r²SCAN": 4.27, "LAK": 3.99, "HSE06": 4.5}, {"member": "cell 6, site 127, O 143 (InGa2)", "note": "Its form lies over another that a wider search found at its site. Its form is of a sort that in HSE06 is almost never as stable as charge +1, except in Ga-rich films with no In.", "r²SCAN": 5.29, "LAK": 5.08, "HSE06": 5.42}, {"member": "cell 6, site 127, from a later search, O 148 (InGa2)", "note": "Its form is of a sort that in HSE06 is almost never as stable as charge +1, except in Ga-rich films with no In.", "r²SCAN": 5.2, "LAK": 4.84, "HSE06": 5.37}, {"note": "Its form is shallow in r²SCAN, and may ionise in a larger cell. Its form lies over another that a wider search found at its site. Its form is of a sort that in HSE06 is almost never as stable as charge +1, except in Ga-rich films with no In.", "r²SCAN": 4.85, "LAK": 4.65, "HSE06": 5.01}, {"member": "cell 7, site 80, O 155 (Ga3)", "note": "Its form lies over another that a wider search found at its site. Its form is of a sort that in HSE06 is almost never as stable as charge +1, except in Ga-rich films with no In.", "r²SCAN": 4.62, "LAK": 4.34, "HSE06": 4.72}, {"member": "cell 7, site 80, from a later search, O 155 (Ga3)", "note": "Its form is of a sort that in HSE06 is almost never as stable as charge +1, except in Ga-rich films with no In.", "r²SCAN": 5.24, "LAK": 4.86, "HSE06": 5.44}, {"member": "cell 7, site 85, O 127 (In2Ga)", "note": "Its form is of a sort that in HSE06 is almost never as stable as charge +1, except in Ga-rich films with no In.", "r²SCAN": 3.83, "LAK": 3.66, "HSE06": 3.93}, {"member": "cell 7, site 94, O 177 (InGa3)", "note": "Its form is shallow in r²SCAN, and may ionise in a larger cell. Its form lies over another that a wider search found at its site. Its form is of a sort that in HSE06 is almost never as stable as charge +1, except in Ga-rich films with no In.", "r²SCAN": 2.75, "LAK": 2.63, "HSE06": 2.78}, {"member": "cell 8, site 131, O 170 (InGa2)", "note": "Its form is of a sort that in HSE06 is almost never as stable as charge +1, except in Ga-rich films with no In.", "r²SCAN": 4.97, "LAK": 4.65, "HSE06": 5.2}, {"member": "cell 8, site 93, O 148 (In2Ga2)", "note": "Its form is of a sort that in HSE06 is almost never as stable as charge +1, except in Ga-rich films with no In.", "r²SCAN": 4.44, "LAK": 4.24, "HSE06": 4.59}, {"member": "cell 8, site 99, O 132 (InGa2)", "note": "Its form is of a sort that in HSE06 is almost never as stable as charge +1, except in Ga-rich films with no In.", "r²SCAN": 4.99, "LAK": 4.76, "HSE06": 5.16}], "agreement": {"margin": 0.02, "all methods": {"on_each_member's_sign": {"agree": 29, "disagree": 0}, "on_each_pair's_order": {"agree": 389, "disagree": 8, "too_close_to_tell": 9}}, "LAK against r²SCAN": {"on_each_member's_sign": {"agree": 29, "disagree": 0}, "on_each_pair's_order": {"agree": 394, "disagree": 4, "too_close_to_tell": 8}, "mean_difference": -0.277, "mean_absolute_difference_as_percent_of_the_mean_size": 5.7, "mean_absolute_difference_in_changes_between_members_as_percent_of_their_mean_size": 7.0}, "HSE06 against r²SCAN": {"on_each_member's_sign": {"agree": 29, "disagree": 0}, "on_each_pair's_order": {"agree": 397, "disagree": 2, "too_close_to_tell": 7}, "mean_difference": 0.164, "mean_absolute_difference_as_percent_of_the_mean_size": 3.4, "mean_absolute_difference_in_changes_between_members_as_percent_of_their_mean_size": 4.3}}}, {"quantity": "the size of ¹¹⁵In's C_Q at a metal with a share of the trapped electrons at charge −1 (with two electrons trapped on metals), in MHz", "methods_and_checks": ["Plane-wave PAW DFT in VASP 6.6.1, with the potentials In_d, Ga_d_GW, Zn, O and H, at 450 eV, in a periodic amorphous cell of about 72 metal atoms, made self-consistent at the one k-point (¼, ¼, ¼). Each run begins with a rough one in PBEsol, which in a charged cell gives a BRMIX warning, as it starts from neutral atoms. Every run is a single point at a structure that r²SCAN relaxed in our DFT code, in a cell that a learned potential had quenched. A defect's structure is a minimum from a search about one site. It needn't be the lowest there, nor its charge the stable one. The cell has one defect for about 100 O, and a uniform background cancels any charge. Its O are matched to the perfect film's by the least movement, which also names any vacant site, and a distance from the defect is from the nearest of that site and its H. r²SCAN and LAK are meta-GGAs, and HSE06 is a screened hybrid. A quadrupole coupling, as NMR sees it, is C_Q = eQV_zz/h, where V_zz is the largest principal value in size of the electric field gradient at the nucleus, with the atoms at rest and no spin. η is that tensor's asymmetry, from 0 to 1, and near 1 the sign of C_Q means little. Q is 2.85783 for ²H, −25.58 for ¹⁷O, 772 for ¹¹⁵In, 107 for ⁷¹Ga and 122 for ⁶⁷Zn, in mb (Pyykkö, Mol. Phys. 116, 1328, 2018), the last good to 8%. The cores are frozen, so their polarisation is left out. The atoms described are any H, any hydroxyl's O, the nearest metal to any H on metal and, where electrons are trapped, the nearby metal or pair of metals whose spheres gain most s electrons in r²SCAN. Beside an H, those must also match the metals that hold the electrons in our DFT code. If that leaves no O or no metal, the most changed one is added, which is that within 4 Å whose 1s level the defect moves most, up or down. In, Ga and Zn count as bonded to O within 2.65, 2.35 and 2.5 Å, and to H within 2.45, 2.2 and 2.25, and H to O within 1.3. Against PySCF's r²SCAN with all electrons in 11 small molecules, the gradients at In, Ga and Zn were on average 10 to 12% too small with the usual potentials, and 2 to 4% with semicore ones, which free the next s and p shells. With either they were about 4% too small at O, and 3% too large at H. In four cells of amorphous InGaZnO₄, semicore potentials raised In's by 10%, Ga's by 9% and Zn's by 4%. No value here is corrected for that. In five defects' cells with the usual potentials, a cutoff of 600 eV or four k-points moved an element's in r²SCAN by under 1% on average. No larger cell was tried, and no second code has repeated a film. Against seven measured couplings of Zn, Ga and O in crystalline oxides and hydroxides, r²SCAN's median miss was 20%, which misses our bar of 15%, LAK's 20% and HSE06's 18%. r²SCAN's were 20 to 26% too small at three Ga, 43% at the one Zn, and up to 17% too large at three O. With semicore potentials, which we tried afterwards, its median miss was 18%. We found none at In or H, or in a film."], "members": [{"member": "cell 1, site 151, In 3 (4 O)", "note": "Its form lies over another that a wider search found at its site. Its form is of a sort that in HSE06 is almost never as stable as charge +1, except in Ga-rich films with no In.", "r²SCAN": 296.0, "LAK": 301.0, "HSE06": 313.0}, {"member": "cell 2, site 125, In 1 (4 O)", "note": "Its form is of a sort that in HSE06 is almost never as stable as charge +1, except in Ga-rich films with no In.", "r²SCAN": 424.0, "LAK": 426.0, "HSE06": 442.0}, {"member": "cell 2, site 177, In 4 (4 O)", "note": "Its form is of a sort that in HSE06 is almost never as stable as charge +1, except in Ga-rich films with no In.", "r²SCAN": 301.0, "LAK": 312.0, "HSE06": 314.0}, {"member": "cell 3, site 167, In 2 (4 O)", "note": "Its form is of a sort that in HSE06 is almost never as stable as charge +1, except in Ga-rich films with no In.", "r²SCAN": 321.0, "LAK": 331.0, "HSE06": 345.0}, {"member": "cell 3, site 95, In 5 (3 O)", "note": "Its form leaves a lasting rearrangement of the film. Its form lies over another that a wider search found at its site. Its form is of a sort that in HSE06 is almost never as stable as charge +1, except in Ga-rich films with no In.", "r²SCAN": 281.0, "LAK": 294.0, "HSE06": 300.0}, {"member": "cell 5, site 128, In 2 (4 O)", "note": "Its form lies over another that a wider search found at its site. Its form is of a sort that in HSE06 is almost never as stable as charge +1, except in Ga-rich films with no In.", "r²SCAN": 322.0, "LAK": 326.0, "HSE06": 340.0}, {"member": "cell 5, site 128, from a later search, In 2 (4 O and 1 H)", "note": "Its form leaves a lasting rearrangement of the film. Its form lies over another that a wider search found at its site. Its form is of a sort that in HSE06 is almost never as stable as charge +1, except in Ga-rich films with no In.", "r²SCAN": 112.0, "LAK": 128.0, "HSE06": 125.0}, {"member": "cell 6, site 101, from a later search, In 9 (4 O)", "note": "Its form lies over another that a wider search found at its site. Its form is of a sort that in HSE06 is almost never as stable as charge +1, except in Ga-rich films with no In.", "r²SCAN": 296.0, "LAK": 310.0, "HSE06": 320.0}, {"note": "Its form is shallow in r²SCAN, and may ionise in a larger cell. Its form lies over another that a wider search found at its site. Its form is of a sort that in HSE06 is almost never as stable as charge +1, except in Ga-rich films with no In.", "r²SCAN": 299.0, "LAK": 311.0, "HSE06": 325.0}, {"member": "cell 7, site 80, In 3 (4 O)", "note": "Its form lies over another that a wider search found at its site. Its form is of a sort that in HSE06 is almost never as stable as charge +1, except in Ga-rich films with no In.", "r²SCAN": 342.0, "LAK": 345.0, "HSE06": 362.0}, {"member": "cell 7, site 85, In 2 (5 O)", "note": "Its form is of a sort that in HSE06 is almost never as stable as charge +1, except in Ga-rich films with no In.", "r²SCAN": 242.0, "LAK": 251.0, "HSE06": 258.0}, {"member": "cell 8, site 93, In 2 (3 O and 1 H)", "note": "Its form is of a sort that in HSE06 is almost never as stable as charge +1, except in Ga-rich films with no In.", "r²SCAN": 459.0, "LAK": 469.0, "HSE06": 483.0}, {"member": "cell 8, site 99, In 5 (3 O)", "note": "Its form is of a sort that in HSE06 is almost never as stable as charge +1, except in Ga-rich films with no In.", "r²SCAN": 373.0, "LAK": 383.0, "HSE06": 397.0}], "agreement": {"margin": 2.0, "all methods": {"on_each_member's_sign": {"agree": 13, "disagree": 0}, "on_each_pair's_order": {"agree": 72, "disagree": 1, "too_close_to_tell": 5}}, "LAK against r²SCAN": {"on_each_member's_sign": {"agree": 13, "disagree": 0}, "on_each_pair's_order": {"agree": 73, "disagree": 0, "too_close_to_tell": 5}, "mean_difference": 9.15, "mean_absolute_difference_as_percent_of_the_mean_size": 2.9, "mean_absolute_difference_in_changes_between_members_as_percent_of_their_mean_size": 5.6}, "HSE06 against r²SCAN": {"on_each_member's_sign": {"agree": 13, "disagree": 0}, "on_each_pair's_order": {"agree": 73, "disagree": 1, "too_close_to_tell": 4}, "mean_difference": 19.7, "mean_absolute_difference_as_percent_of_the_mean_size": 6.3, "mean_absolute_difference_in_changes_between_members_as_percent_of_their_mean_size": 5.6}}}, {"quantity": "the size of ¹¹⁵In's C_Q at the nearest metal to an H on metal at charge −1 (with two electrons trapped on metals), in MHz", "methods_and_checks": ["Plane-wave PAW DFT in VASP 6.6.1, with the potentials In_d, Ga_d_GW, Zn, O and H, at 450 eV, in a periodic amorphous cell of about 72 metal atoms, made self-consistent at the one k-point (¼, ¼, ¼). Each run begins with a rough one in PBEsol, which in a charged cell gives a BRMIX warning, as it starts from neutral atoms. Every run is a single point at a structure that r²SCAN relaxed in our DFT code, in a cell that a learned potential had quenched. A defect's structure is a minimum from a search about one site. It needn't be the lowest there, nor its charge the stable one. The cell has one defect for about 100 O, and a uniform background cancels any charge. Its O are matched to the perfect film's by the least movement, which also names any vacant site, and a distance from the defect is from the nearest of that site and its H. r²SCAN and LAK are meta-GGAs, and HSE06 is a screened hybrid. A quadrupole coupling, as NMR sees it, is C_Q = eQV_zz/h, where V_zz is the largest principal value in size of the electric field gradient at the nucleus, with the atoms at rest and no spin. η is that tensor's asymmetry, from 0 to 1, and near 1 the sign of C_Q means little. Q is 2.85783 for ²H, −25.58 for ¹⁷O, 772 for ¹¹⁵In, 107 for ⁷¹Ga and 122 for ⁶⁷Zn, in mb (Pyykkö, Mol. Phys. 116, 1328, 2018), the last good to 8%. The cores are frozen, so their polarisation is left out. The atoms described are any H, any hydroxyl's O, the nearest metal to any H on metal and, where electrons are trapped, the nearby metal or pair of metals whose spheres gain most s electrons in r²SCAN. Beside an H, those must also match the metals that hold the electrons in our DFT code. If that leaves no O or no metal, the most changed one is added, which is that within 4 Å whose 1s level the defect moves most, up or down. In, Ga and Zn count as bonded to O within 2.65, 2.35 and 2.5 Å, and to H within 2.45, 2.2 and 2.25, and H to O within 1.3. Against PySCF's r²SCAN with all electrons in 11 small molecules, the gradients at In, Ga and Zn were on average 10 to 12% too small with the usual potentials, and 2 to 4% with semicore ones, which free the next s and p shells. With either they were about 4% too small at O, and 3% too large at H. In four cells of amorphous InGaZnO₄, semicore potentials raised In's by 10%, Ga's by 9% and Zn's by 4%. No value here is corrected for that. In five defects' cells with the usual potentials, a cutoff of 600 eV or four k-points moved an element's in r²SCAN by under 1% on average. No larger cell was tried, and no second code has repeated a film. Against seven measured couplings of Zn, Ga and O in crystalline oxides and hydroxides, r²SCAN's median miss was 20%, which misses our bar of 15%, LAK's 20% and HSE06's 18%. r²SCAN's were 20 to 26% too small at three Ga, 43% at the one Zn, and up to 17% too large at three O. With semicore potentials, which we tried afterwards, its median miss was 18%. We found none at In or H, or in a film."], "members": [{"member": "cell 6, site 127, In 7 (4 O and 1 H)", "note": "Its form lies over another that a wider search found at its site. Its form is of a sort that in HSE06 is almost never as stable as charge +1, except in Ga-rich films with no In.", "r²SCAN": 384.0, "LAK": 379.0, "HSE06": 402.0}, {"member": "cell 6, site 127, from a later search, In 7 (4 O and 1 H)", "note": "Its form is of a sort that in HSE06 is almost never as stable as charge +1, except in Ga-rich films with no In.", "r²SCAN": 413.0, "LAK": 407.0, "HSE06": 432.0}], "agreement": {"margin": 2.0, "all methods": {"on_each_member's_sign": {"agree": 2, "disagree": 0}, "on_each_pair's_order": {"agree": 1, "disagree": 0}}, "LAK against r²SCAN": {"on_each_member's_sign": {"agree": 2, "disagree": 0}, "on_each_pair's_order": {"agree": 1, "disagree": 0}, "mean_difference": -5.5, "mean_absolute_difference_as_percent_of_the_mean_size": 1.4, "mean_absolute_difference_in_changes_between_members_as_percent_of_their_mean_size": 3.4}, "HSE06 against r²SCAN": {"on_each_member's_sign": {"agree": 2, "disagree": 0}, "on_each_pair's_order": {"agree": 1, "disagree": 0}, "mean_difference": 18.5, "mean_absolute_difference_as_percent_of_the_mean_size": 4.6, "mean_absolute_difference_in_changes_between_members_as_percent_of_their_mean_size": 3.4}}}]}